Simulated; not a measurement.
{"formula": "SmRe4Si2", "space_group": "P4_2/mnm", "property": "plasma frequency and Fermi velocity", "method": {"name": "r²SCAN", "program": "Our DFT code and BoltzTraP2 26.3.1", "known_error": "In our tests on 28 metals, its plasma frequencies missed the measured ones by 13% in the median and were mostly too high, most of all in the magnets Fe and FeSn, at 1.7 and 2.6 times the measured."}, "notes": ["BoltzTraP2 interpolated the bands from 240 irreducible k-points. The sums over the Fermi surface are at 300 K, without spin–orbit coupling. The plasma frequency is Drude's, unscreened. All electrons are taken to have one mean free path λ, which isn't calculated. Correlations that make electrons heavier are left out.", "The remaining notes are on the crystal's structure and ground state.", "A real form can lie above another if it is made at high pressure or temperature. DFT can also misrank two forms, as r²SCAN puts rutile above anatase, and hcp Co above bcc.", "Sm is calculated as trivalent, with its 4f electrons held in the core, so their moment and levels are left out. Its PAW file is pslibrary's, regenerated with an added f projector that was set by agreement with VASP.", "The ground state's values with spin–orbit coupling are our DFT code's without it, plus the changes that VASP finds in r²SCAN, since our DFT code can't add it with our PAW files that hold 4f electrons in the core."], "caution": "The crystal's structure or ground state is in some doubt; see the notes after the results.", "structure": {"cell": {"a": 7.407, "c": 4.125}, "sites": [["Sm", "2a", 0, 0, 0], ["Re", "8i", 0.1576, 0.5929, 0], ["Si", "4f", 0.2903, 0.2903, 0]], "relaxed_in": "r²SCAN", "starting_structure": "a calculated one from the Materials Project"}, "values": {"plasma_frequency_eV": 3.78, "rms_fermi_velocity_1e5_m_per_s": 4.23, "resistivity_times_mean_free_path_1e-16_ohm_m2": 15.4, "lowest_plasma_frequency_eV": 3.21, "highest_plasma_frequency_eV": 4.72, "resistivity_times_mean_free_path_along_best_axis_1e-16_ohm_m2": 10.3, "resistivity_times_mean_free_path_along_worst_axis_1e-16_ohm_m2": 20.5}, "ground_state": {"method": "r²SCAN", "program": "our DFT code", "energy_above_hull_meV_per_atom": 18, "magnetic_order_without_4f_moments": "none"}, "notes_on_the_results": {"notes": ["The plasma frequency is 3.21 eV in the ab plane and 4.72 along c, with a root mean square of 3.78. On their own k-mesh, these sums have 0.50 states per eV and atom at the Fermi level.", "The resistivity times λ is 20.5 × 10⁻¹⁶ Ω m² in the ab plane and 10.3 along c, with a harmonic mean of 15.4.", "The remaining notes are on the crystal's structure and ground state.", "The crystal lies 18 meV per atom above another structure of this formula, one built by analogy with a form of NdRe₄Si₂, in space group Pnnm."]}, "run_times": {"this_property": ["Our DFT code, r²SCAN single point with band energies (14 atoms, 192 k-points, bands at 48 k-points): 24 s on 4 vCPUs (AMD EPYC).", "Our DFT code, r²SCAN single point with band energies, 4 runs (14 atoms, 192 k-points): from 13 s (bands at 105 k-points) to 21 s (bands at 320 k-points) on 16 vCPUs (AMD EPYC), summing to 64 s.", "BoltzTraP2, band interpolation and Boltzmann transport, 3 runs (14 atoms): from 4 s (9 bands, 48 irreducible k-points) to 4 s (9 bands, 240 irreducible k-points) on 4 vCPUs (AMD EPYC), summing to 12 s.", "Together these used 19 vCPU-minutes."]}}